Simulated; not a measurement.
{"title": "The residual resistivity of W (bcc) with Zn on sites of W, 6.0 for each 100 of all its sites", "composition, at.%": {"W": 94.0, "Zn": 6.0}, "the perfect crystal": "W (bcc), Im-3m (229)", "series": ["The residual resistivity of W (bcc) with Zn on sites of W", "The residual resistivity of W (bcc) with defects, about 6 for each 100 of all the crystal's sites", "The residual resistivity of metals with Zn on sites of the host, about 6 for each 100 of all the crystal's sites"], "method": "The Kubo–Greenwood formula, summed by our own script on the levels and velocities of plane-wave PAW DFT in VASP 6.6.1, in r²SCAN, PBEsol and LDA, all on structures that PBEsol relaxed at 400 eV on 2×2×2 k-points. Each method has one self-consistent run on each cell, on 8 other inequivalent k-points, at 400 eV, with a Gaussian smearing of 0.1 eV and the PBE PAW datasets Zn and W. The runs have no spin, and no moments were tried. A periodic cell conducts perfectly by itself, so each one's conductivity, as a mean over directions, was summed with an added scattering rate η of 0.1 to 0.5 eV (a Lorentzian's half width), and fitted to 1/(ρ + aη) + cη. The result is the cells' mean ρ, and the extrapolation is our own. The atoms are at rest, so it leaves out phonons, as well as grain boundaries, surfaces, spin–orbit coupling and localisation beyond the cell.", "structures found by": "Three supercells of different shapes each had 200 W sites. In each, 12 random W atoms were replaced by Zn. Each cell was shaken and relaxed on the learned potential PET-MAD, and PBEsol then relaxed its atoms and its cell. The disorder is frozen in, and wasn't annealed. We didn't calculate whether the crystal would hold so much, or would hold it in this form, so a real film may instead have other defects, clusters or a second phase.", "our tests": "We compared about 680 of our results with about 3 defects for each 100 sites, in PBEsol, with the dilute limit by another method and program, which they needn't match exactly. In hosts with ample carriers, about 530 defects with no spin gave a median of 0.99 times that limit, with four fifths between 0.78 and 1.22 times, and all between 0.3 and 2.5. Another 70 weak scatterers, whose limit is under 5 µΩ·cm, gave 0.8 to 2.3 times, and 34 that were run with spin 0.2 to 1.9. In semimetals and other hosts with few carriers, 46 gave 0.1 to 3.3 times. That leaves out the cases that we call unresolved and ten whose guests lay in another place, and no larger amount was compared. The functionals share these errors, so their spread is no bound on them.", "lab check": "This method narrowly passed its lab check on crystals. r²SCAN (or PBEsol, for three with moments) was off by a factor of 1.32 on average, where our limit for passing is 1.35, against the measured residual resistivities of 21 crystals with 2 to 26% of vacancies or solutes. It gave 0.6 to 1.3 times the measured value, but 3.5 times for one nitride whose perfect crystal is unstable. It put in the right order all ten pairs that differ only in amount, and whose measured values differ by over 20%. None had interstitials or exchanged atoms, and none was of NiAl, TiN, Ru, Mo, Rh or Ir.", "doubts": ["Spin–orbit coupling, which these values lack, raised the resistivity of a lone defect of their sort by 35% in our other runs."], "results": {"r²SCAN": {"the residual resistivity, in µΩ·cm": 49.5, "the same from each cell alone, µΩ·cm": [51.9, 47.2, 49.2], "the same from η of 0.2 to 0.6 eV, µΩ·cm": 54.9, "the same for the perfect crystal, which should give zero, µΩ·cm": 0.1, "states at the Fermi level, per eV and atom": 0.42, "the perfect crystal's states there": 0.4}, "PBEsol": {"the residual resistivity, in µΩ·cm": 48.6, "the same from each cell alone, µΩ·cm": [51.5, 46.2, 48.3], "the same from η of 0.2 to 0.6 eV, µΩ·cm": 52.8, "the same for the perfect crystal, which should give zero, µΩ·cm": 0.1, "states at the Fermi level, per eV and atom": 0.46, "the perfect crystal's states there": 0.44}, "LDA": {"the residual resistivity, in µΩ·cm": 47.3, "the same from each cell alone, µΩ·cm": [50.8, 44.1, 47.0], "the same from η of 0.2 to 0.6 eV, µΩ·cm": 50.9, "the same for the perfect crystal, which should give zero, µΩ·cm": 0.1, "states at the Fermi level, per eV and atom": 0.46, "the perfect crystal's states there": 0.45}}, "the methods' range, as % of their mean": 5, "the resistivity over the number of defects for each 100 of all the sites, µΩ·cm": {"r²SCAN": 8.2, "PBEsol": 8.1, "LDA": 7.9}, "each element's rough share of the states at the Fermi level within the atoms' spheres, in r²SCAN, %": {"W": 98, "Zn": 2}, "the relaxed cells, in PBEsol": {"density, g/cm³": 19.0, "the perfect crystal's density, g/cm³": 19.7, "swelling over the perfect crystal with as many sites, % by volume (unsure by 0.5 points or more)": -0.7, "the largest principal strain of any cell against the perfect crystal, at equal volumes, % (unsure by up to 2 points)": 0.1, "rms move of the atoms from their sites, Å": 0.03, "shortest and typical distance from an atom of the first element to the nearest of the second, Å": {"Zn–Zn": [2.63, 3.21], "Zn–W": [2.67, 2.72], "W–W": [2.65, 2.69]}}, "the first cell": {"vectors, Å": [[-3.133, -6.272, -12.548], [3.138, -12.549, 6.275], [-14.113, -1.566, 4.708]], "atoms, Å": [["Zn", -4.69, -17.25, -4.71], ["Zn", -7.83, -17.26, 1.59], ["Zn", -1.53, -14.08, -1.54], ["Zn", -0.01, -12.54, 0.0], ["Zn", -9.4, -9.42, 0.0], ["Zn", -9.42, -6.25, 0.0], ["Zn", -9.42, -12.54, 6.28], ["Zn", -1.56, -4.7, -1.57], ["Zn", -0.01, -9.41, 3.14], ["Zn", -4.7, -7.85, 4.7], ["Zn", -1.55, -4.71, 1.58], ["Zn", -10.99, -4.72, 4.7], ["W", -9.41, -18.82, -3.14], ["W", -7.8, -17.26, -4.69], ["W", -6.27, -15.68, -6.27], ["W", -6.28, -18.84, -3.12], ["W", -3.12, -15.67, -6.32], ["W", -1.56, -14.11, -7.82], ["W", -1.6, -17.27, -4.7], ["W", -14.11, -14.11, -4.71], ["W", -12.55, -12.57, -6.27], ["W", -14.11, -17.25, -1.56], ["W", -12.54, -15.68, -3.14], ["W", -10.97, -14.11, -4.7], ["W", -9.42, -12.53, -6.26], ["W", -7.85, -11.01, -7.84], ["W", -6.28, -9.4, -9.4], ["W", -4.71, -7.88, -10.98], ["W", -12.56, -18.81, -0.01], ["W", -10.98, -17.27, -1.56], ["W", -9.41, -15.69, -3.13], ["W", -7.84, -14.12, -4.74], ["W", -6.26, -12.53, -6.26], ["W", -4.7, -10.97, -7.87], ["W", -3.12, -9.4, -9.39], ["W", -7.84, -17.25, -1.53], ["W", -6.28, -15.67, -3.12], ["W", -4.7, -14.15, -4.69], ["W", -3.13, -12.55, -6.27], ["W", -1.57, -10.98, -7.84], ["W", -4.7, -17.25, -1.6], ["W", -3.12, -15.68, -3.14], ["W", -1.56, -14.12, -4.67], ["W", 0.02, -15.69, -3.14], ["W", -15.69, -9.39, -6.26], ["W", -14.11, -7.88, -7.84], ["W", -14.1, -10.98, -4.74], ["W", -12.53, -9.41, -6.26], ["W", -10.98, -7.84, -7.85], ["W", -14.11, -14.11, -1.56], ["W", -12.54, -12.54, -3.14], ["W", -10.97, -10.96, -4.71], ["W", -9.4, -9.41, -6.26], ["W", -7.84, -7.85, -7.84], ["W", -6.26, -6.28, -9.4], ["W", -12.54, -15.69, 0.0], ["W", -10.97, -14.12, -1.56], ["W", -9.4, -12.55, -3.13], ["W", -7.84, -10.98, -4.71], ["W", -6.27, -9.4, -6.27], ["W", -4.7, -7.83, -7.84], ["W", -3.13, -6.28, -9.42], ["W", -10.94, -17.25, 1.57], ["W", -9.41, -15.66, 0.0], ["W", -7.82, -14.12, -1.58], ["W", -6.27, -12.55, -3.13], ["W", -4.7, -10.99, -4.71], ["W", -3.13, -9.41, -6.26], ["W", -15.68, -9.41, -3.13], ["W", -6.26, -15.68, 0.0], ["W", -4.66, -14.11, -1.56], ["W", -3.13, -12.54, -3.14], ["W", -1.57, -10.98, -4.71], ["W", -3.13, -15.69, 0.01], ["W", 0.02, -12.52, -3.13], ["W", 0.02, -15.67, 0.02], ["W", -14.11, -7.84, -4.7], ["W", -12.55, -6.28, -6.28], ["W", -14.12, -10.97, -1.57], ["W", -12.54, -9.4, -3.13], ["W", -10.98, -7.81, -4.71], ["W", -9.39, -6.28, -6.27], ["W", -12.54, -12.55, 0.0], ["W", -10.99, -11.0, -1.59], ["W", -9.41, -9.42, -3.1], ["W", -7.84, -7.84, -4.71], ["W", -6.26, -6.27, -6.27], ["W", -4.7, -4.67, -7.84], ["W", -12.56, -15.69, 3.12], ["W", -10.97, -14.12, 1.57], ["W", -9.41, -12.51, 0.01], ["W", -7.82, -11.0, -1.58], ["W", -6.27, -9.4, -3.13], ["W", -4.7, -7.84, -4.7], ["W", -3.13, -6.27, -6.28], ["W", -9.42, -15.67, 3.15], ["W", -7.84, -14.15, 1.56], ["W", -6.27, -12.55, 0.0], ["W", -4.7, -10.98, -1.56], ["W", -3.13, -9.41, -3.13], ["W", -1.56, -7.84, -4.7], ["W", -6.25, -15.67, 3.15], ["W", -4.71, -14.11, 1.57], ["W", -3.13, -12.52, 0.02], ["W", -1.58, -10.97, -1.58], ["W", 0.0, -9.4, -3.12], ["W", -1.58, -14.13, 1.56], ["W", 1.57, -14.13, 1.57], ["W", -15.68, -6.27, -3.13], ["W", -14.11, -7.83, -1.56], ["W", -12.56, -6.28, -3.12], ["W", -12.5, -9.41, 0.01], ["W", -10.99, -7.84, -1.59], ["W", -9.39, -6.29, -3.08], ["W", -7.87, -4.7, -4.72], ["W", -12.53, -12.54, 3.13], ["W", -10.98, -10.99, 1.58], ["W", -7.81, -7.83, -1.58], ["W", -6.27, -6.27, -3.13], ["W", -4.71, -4.71, -4.71], ["W", -11.02, -14.12, 4.7], ["W", -9.4, -12.54, 3.18], ["W", -7.83, -11.0, 1.58], ["W", -6.3, -9.41, 0.0], ["W", -4.69, -7.84, -1.55], ["W", -3.15, -6.28, -3.15], ["W", -1.55, -4.71, -4.67], ["W", -9.4, -15.64, 6.27], ["W", -7.83, -14.12, 4.7], ["W", -6.27, -12.54, 3.14], ["W", -4.71, -10.97, 1.57], ["W", -3.14, -9.41, 0.0], ["W", -1.56, -7.81, -1.57], ["W", -4.7, -14.1, 4.71], ["W", -3.13, -12.55, 3.14], ["W", -1.58, -10.98, 1.57], ["W", -0.01, -9.45, 0.03], ["W", -1.56, -14.12, 4.71], ["W", 0.0, -12.5, 3.11], ["W", -12.49, -12.53, 6.28], ["W", -14.11, -4.7, -1.56], ["W", -14.11, -7.85, 1.56], ["W", -12.51, -6.26, 0.0], ["W", -10.99, -4.69, -1.61], ["W", -12.54, -9.4, 3.14], ["W", -10.99, -7.84, 1.59], ["W", -7.82, -4.68, -1.58], ["W", -6.26, -3.13, -3.13], ["W", -10.99, -10.95, 4.7], ["W", -9.41, -9.41, 3.1], ["W", -7.82, -7.84, 1.59], ["W", -6.31, -6.26, 0.0], ["W", -4.67, -4.7, -1.57], ["W", -3.15, -3.11, -3.15], ["W", -10.99, -14.12, 7.85], ["W", -7.83, -10.97, 4.7], ["W", -6.28, -9.42, 3.13], ["W", -4.7, -7.84, 1.6], ["W", -3.17, -6.29, 0.0], ["W", -7.83, -14.12, 7.85], ["W", -6.31, -12.56, 6.27], ["W", -4.7, -10.95, 4.7], ["W", -3.09, -9.42, 3.12], ["W", -1.58, -7.79, 1.56], ["W", 0.03, -6.32, 0.0], ["W", -3.15, -12.56, 6.27], ["W", -1.58, -10.99, 4.75], ["W", 0.02, -12.56, 6.25], ["W", 1.58, -11.0, 4.72], ["W", -14.1, -4.7, 1.55], ["W", -12.6, -6.29, 3.13], ["W", -10.99, -4.69, 1.61], ["W", -9.41, -3.17, 0.0], ["W", -12.53, -9.39, 6.27], ["W", -10.95, -7.8, 4.71], ["W", -9.41, -6.28, 3.09], ["W", -7.82, -4.69, 1.58], ["W", -6.28, -3.13, 0.0], ["W", -11.02, -10.96, 7.87], ["W", -9.41, -9.45, 6.26], ["W", -7.8, -7.84, 4.72], ["W", -6.28, -6.27, 3.13], ["W", -4.66, -4.7, 1.57], ["W", -3.15, -3.12, 0.0], ["W", -1.57, -1.61, -1.57], ["W", -9.4, -12.54, 9.38], ["W", -7.83, -10.96, 7.86], ["W", -6.28, -9.42, 6.28], ["W", -3.14, -6.27, 3.14], ["W", 0.06, -3.11, 0.0], ["W", -1.62, -7.83, 4.73], ["W", 0.02, -6.33, 3.15], ["W", -12.56, -3.12, 3.13], ["W", -12.6, -6.28, 6.29], ["W", -9.4, -3.13, 3.13], ["W", -7.84, -1.57, 1.57], ["W", -7.88, -4.71, 4.71], ["W", -6.27, -3.14, 3.14], ["W", -4.71, -1.54, 1.57], ["W", -14.11, -20.38, -1.56]]}, "run_times": ["relaxations with the learned potential PET-MAD, and not DFT, 4 runs (200 atoms): 24 to 50 s each on 4 vCPUs (AMD EPYC).", "PBEsol relaxation, in VASP, 4 runs (200 atoms): 775 to 2,732 s each on 32 vCPUs (AMD EPYC).", "r²SCAN single point with optical matrix elements, in VASP, 6 runs (200 atoms): 1,876 to 4,601 s each on 32 vCPUs (AMD EPYC, Intel Xeon).", "PBEsol single point with optical matrix elements, in VASP, 6 runs (200 atoms): 1,462 to 2,795 s each on 32 vCPUs (AMD EPYC, Intel Xeon).", "LDA single point with optical matrix elements, in VASP, 6 runs (200 atoms): 1,051 to 4,863 s each on 32 vCPUs (AMD EPYC, Intel Xeon)."]}